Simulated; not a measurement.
{"formula": "Mg2Sn3O8", "space_group": "C2/m", "property": "large polarons", "method": {"name": "r²SCAN, by Fröhlich's model and Feynman's solution of it, from the band masses, the Born charges and the vibrations at Γ", "program": "dft", "known_error": "In our tests on six simple semiconductors and halides, the electrons' coupling lay within 20% of the value that follows from measurements in five (listed by Devreese, arXiv:cond-mat/0004497) and was half of it in CuCl (whose measured phonon we took from memory), and holes, edges of d or f bands and compounds of Pb, Bi or Po weren't tested."}, "notes": ["Spin–orbit coupling is left out. Where an edge is made of the levels of Sn, other than s levels, it can change that carrier's mass severalfold, and the other values change with the mass.", "Masses are in electron masses, at the polar phonons' energy from each band edge, and α is the Fröhlich coupling. The model leaves out short-range forces, which can trap a carrier whatever its α.", "Here k is in the reciprocal vectors of the cell that is given.", "The remaining notes are on the crystal's structure and ground state.", "The gap in r²SCAN is typically 20 to 30% too narrow, by our tests."], "structure": {"cell": {"a": 10.017, "b": 6.127, "c": 5.353, "beta": 100.27}, "sites": [["Mg", "4i", 0.2951, 0, 0.9226], ["Sn", "2a", 0, 0, 0], ["Sn", "4h", 0, 0.2576, 0.5], ["O", "4i", 0.1046, 0, 0.364], ["O", "4i", 0.3946, 0, 0.6333], ["O", "8j", 0.124, 0.2271, 0.8625]], "relaxed_in": "r²SCAN", "starting_structure": "a calculated one from the Materials Project"}, "values": {"electron_frohlich_coupling": 1.41, "electron_polaron_binding_meV": 105, "electron_polaron_mass_m_e": 0.42, "hole_frohlich_coupling": 4.95, "hole_polaron_binding_meV": 397, "hole_polaron_mass_m_e": null, "mean_longitudinal_polar_phonon_meV": 73}, "ground_state": {"method": "r²SCAN", "program": "dft", "energy_above_hull_meV_per_atom": 90, "magnetic_order": "none"}, "notes_on_the_results": {"notes": ["ε∞ is 3.43 and ε₀ is 8.99, and 1/ε∞ − 1/ε₀, as a mean over directions, is 0.180. The longitudinal polar modes that screen most lie between 45 and 87 meV.", "Electrons, at Γ: the conductivity mass is 0.33, and α uses ⟨√m⟩² = 0.32. Summed over the polar modes, α is 1.41, and with a mean phonon of 73 meV the length √(ħ/2mω) is 12.8 Å. The polaron is bound by 105 meV, and its mass is 0.42.", "Holes, at a point near k = (0.76, 0.35, 0.22): the conductivity mass is 2.9, and α uses ⟨√m⟩² = 4.3. Summed over the polar modes, α is 4.95, and with a mean phonon of 74 meV the length √(ħ/2mω) is 3.4 Å. The polaron is bound by 397 meV, and its mass is 33. With the band's anisotropy, the coupling adds to the polaron's mass, to first order, as α = 8.28 would in a round band. By direction and band, the masses run from about 0.93 to 82 or more, so one mass stands for them only roughly. The polaron's mass counts as no value, since at so strong a coupling it rises steeply with any error in α, and the carrier may trap itself. Many carriers would lie further from the edge than the band was followed, so the conductivity mass and the polaron's mass are rough.", "Each band within 0.12 eV of an edge is calculated out to 0.4 Å⁻¹ from it, and interpolated smoothly between the calculated directions. The conductivity mass is from the carriers' mean squared speed in those bands, by Boltzmann's weights. Their kT is set to two fifths of the phonons' energy, so that a parabolic band's current would be carried at that energy.", "For the coupling and the range of masses, a band is taken as a parabola in each direction, which understates α and the polaron's mass where it flattens further out. Where it doesn't reach the phonons' energy, the parabola is fitted where it comes nearest to that, and is rough. In the coupling, a split-off band counts by its Boltzmann factor at 300 K, or is left out if it's over 0.04 eV away and flat in some direction. A polaron's mass is the conductivity mass times the factor that Feynman's whole solution gives for the ellipsoid that best fits its band.", "The remaining notes are on the crystal's structure and ground state.", "Another structure of this formula, one from the Materials Project in space group P6_3mc, lies 24 meV per atom below the crystal."]}, "run_times": {"this_property": ["r²SCAN DFPT Γ-point phonons, permittivity and Born charges with their ground state (13 atoms, 60 k-points, further k-points of its own for the field's response): 23 s on 16 vCPUs (AMD EPYC).", "r²SCAN single point with band energies, 2 runs (13 atoms, 60 k-points): 6 s (bands at 105 k-points) and 11 s (bands at 393 k-points) on 16 vCPUs (AMD EPYC).", "r²SCAN single point with band energies, 3 runs (13 atoms, 60 k-points): from 6 s (bands at 1 k-point) to 7 s (bands at 34 k-points) on 4 vCPUs (AMD EPYC), summing to 19 s.", "Together these used 12 vCPU-minutes."]}}